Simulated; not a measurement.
{"formula": "BiNbO4", "space_group": "Pnna", "property": "vacancy", "of": {"defect": "Nb vacancy", "charge": 0}, "method": {"name": "r²SCAN supercell, relaxed in a fixed cell", "program": "dft", "known_error": "In 25 pure metals the vacancy's energy was 0.3 eV from the measured one on average and up to 1.1 eV off, and five vacancies other than O's in compounds with a gap were 0.2 to 1.1 eV too low; no alloy or metallic compound was checked, and of magnetic compounds only two oxides, whose O vacancies were 0.3 and 0.9 eV too high."}, "notes": ["Those differ slightly, which adds to the error of any difference between the runs, and can by itself fail a check.", "It is in a supercell of 96 atoms that repeats every 11.4 Å.", "In the compound the chemical potential of Nb is at most its element's, and wherever it is lower, the vacancy costs less by as much.", "Only the neutral defect was calculated, though in a crystal with a gap a charged one may cost less.", "The values leave out spin–orbit coupling.", "The remaining notes are on the crystal's structure and ground state.", "With spin–orbit coupling a gap in r²SCAN is usually too narrow, so it needn't be nearer the real one than the gap without."], "caution": "Some of these results are doubtful; see the notes after them.", "structure": {"cell": {"a": 5.71, "b": 11.728, "c": 5.016}, "sites": [["Bi", "4c", 0.25, 0, 0.2183], ["Nb", "4d", 0.6511, 0.25, 0.25], ["O", "8e", 0.0826, 0.0985, 0.914], ["O", "8e", 0.1429, 0.6943, 0.0041]], "relaxed_in": "r²SCAN", "starting_structure": "a measured one from the Crystallography Open Database"}, "values": {"formation_energy_with_its_atom_put_in_its_element_eV": 13.98, "the_same_with_no_atom_moved_eV": 19.49, "element_as": "bcc Nb (space group Im-3m)", "change_of_net_moment_muB": 1.0}, "ground_state": {"method": "r²SCAN", "program": "dft", "energy_above_hull_meV_per_atom": 0, "magnetic_order": "none"}, "notes_on_the_results": {"notes": ["Relaxing moves the nearest atoms: 6 O by between 1.02 Å inwards and 0.28 Å outwards. That counts only the distance from the site, and the whole move is up to 1.90 Å. The distances that shorten by 0.4 Å or more, to under 3.6 Å, are 1 O–O from 2.86 to 1.29 Å, 1 O–O from 2.93 to 1.41 Å, 1 Bi–O from 2.74 to 2.28 Å, 1 Bi–O from 3.50 to 2.99 Å, 1 Bi–O from 3.50 to 3.09 Å, 1 Bi–O from 3.79 to 3.25 Å and 5 more, which may include new bonds.", "The crystal's gap in r²SCAN is 3.47 eV, and the vacancy leaves 1.0 empty states in it, about 1.6 eV above the valence band.", "Many real oxides, nitrides and halides trap a hole on one or two anions beside a cation's vacancy, and a functional without exact exchange tends to spread it. So such a vacancy's empty levels may lie much deeper in the gap, and nothing here shows that it is a shallow acceptor.", "A learned potential (PET-OMat) gave DFT its first guess. It also pushed the atoms around this vacancy to look for other minima, and the lowest that it reached in that way led DFT to the form that counts. Such a search can miss a still lower one. Six further starting structures for DFT had a new bond or two between the vacancy's anions. Those gave no clearly lower form. Also relaxed: the same site from a starting structure with bonded anions, 0.26 eV higher (its largest move is O's 1.83 Å, its shortest new contact is O–O at 1.33 Å and its highest filled level lies about 0.3 eV above the valence band); the same site from a starting structure with bonded anions, 1.15 eV higher (its largest move is Bi's 2.80 Å and its shortest new contact is O–O at 1.34 Å); the same site from a starting structure with bonded anions, 1.80 eV higher (its largest move is O's 1.76 Å, its shortest new contact is O–O at 1.30 Å and its highest filled level lies about 0.7 eV above the valence band); the same site from a starting structure with bonded anions, 2.34 eV higher; the same site from a starting structure with bonded anions, 2.52 eV higher; the same site from a starting structure with bonded anions, 2.68 eV higher; the same site from the undistorted crystal, 3.79 eV higher.", "The remaining notes are on the crystal's structure and ground state.", "Without spin–orbit coupling, a wide gap in r²SCAN of an oxide of Bi is typically within about 10% of the measured edge of absorption."]}, "run_times": {"this_property": ["The learned potential PET-OMat, relaxations of a supercell with a vacancy (95 atoms, 1 defect position): 3.0 min on 16 vCPUs (AMD EPYC).", "r²SCAN relaxation in a fixed cell, 17 runs (6 k-points): from 61 s (96 atoms, 7 steps) to 4.6 min (95 atoms, spin-polarised, 14 steps) on 16 vCPUs (AMD EPYC), summing to 47 min.", "r²SCAN single point, 18 runs (95 atoms, spin-polarised): from 51 s (6 k-points) to 4.1 min (3×3×3 k-mesh) on 16 vCPUs (AMD EPYC), summing to 23 min.", "r²SCAN single point, 2 runs (24 atoms): 9 s (24 k-points) and 15 s (108 k-points) on 4 vCPUs (Intel Xeon 6975P-C).", "r²SCAN single point, 2 runs (95 atoms, 6 k-points, spin-polarised): 4.6 to 5.8 min each on 16 vCPUs (AMD EPYC).", "Together these used 22 vCPU-hours.", "Its runs, timed or not, include those on the perfect crystal, but not any shared ones behind its element's energy."]}}